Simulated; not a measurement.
{"formula": "Ag3BiS3", "space_group": "R3c", "property": "effective masses", "method": {"name": "r²SCAN without spin–orbit coupling or phonons, as the bare bands' conductivity masses, averaged over each edge's carriers at 300 K", "program": "The DFT code and BoltzTraP2 26.3.1", "known_error": "Without spin–orbit coupling, masses in compounds of Tl, Pb, Bi, Po or At can be far off, and in our tests on two lead chalcogenides were about four times the measured ones or more."}, "notes": ["A carrier's mass is the harmonic mean over directions.", "The distance to the next band is the least at one k-point, among the states within 0.1 eV of the edge.", "Spin–orbit coupling on its heavy atoms can change the masses markedly.", "Coordinates of k are in the reciprocal axes of the conventional cell.", "The remaining notes are on the crystal's structure and ground state.", "r²SCAN puts Cu's and Ag's filled d levels too high, so such a compound's gap is typically 0.6 to 1.1 eV too narrow, and can close.", "With spin–orbit coupling a gap in r²SCAN is usually too narrow, so it needn't be nearer the real one than the gap without."], "caution": "The crystal's structure or ground state is in some doubt; see the notes after the results.", "structure": {"cell": {"a": 11.272, "c": 8.706}, "sites": [["Ag", "18b", 0.0329, 0.4004, 0], ["Bi", "6a", 0, 0, 0.1533], ["S", "18b", 0.2253, 0.1202, 0.4959]], "relaxed_in": "r²SCAN", "starting_structure": "a calculated one, made by putting other elements into a structure from the Materials Project or the Crystallography Open Database and relaxing it with the learned potential PET-OMat"}, "values": {"electron_mass_mₑ": 0.48, "electron_masses_by_direction_mₑ": {"in the ab plane": 0.52, "along c": 0.41}, "electron_density_of_states_mass_mₑ": 1.3, "effective_density_of_conduction_states_at_300_K_per_cm3": 3.5e+19, "conduction_bottom_at": "zone-boundary point k = (0.5, 0.5, 0)", "distance_to_the_next_conduction_band_eV": 0.31, "hole_mass_mₑ": 0.52, "hole_masses_by_direction_mₑ": {"in the ab plane": 0.43, "along c": 0.85}, "hole_density_of_states_mass_mₑ": 0.52, "effective_density_of_valence_states_at_300_K_per_cm3": 9.5e+18, "valence_top_at": "Γ", "distance_to_the_next_valence_band_eV": 0.98}, "ground_state": {"method": "r²SCAN", "program": "dft", "energy_above_hull_meV_per_atom": 16, "magnetic_order": "none"}, "notes_on_the_results": {"notes": ["The remaining notes are on the crystal's structure and ground state.", "The crystal's relaxation moved far from the starting structure.", "Another structure of this formula, one built by analogy with a form of Ag₃SbS₃, in space group P2_1/c, lies 11 meV per atom below the crystal."]}, "run_times": {"this_property": ["r²SCAN single point with band energies (14 atoms, 28 k-points, bands at 29 k-points): 21 s on 4 vCPUs (AMD EPYC).", "r²SCAN single point with band energies, 5 runs (14 atoms, 28 k-points): from 23 s (bands at 143 k-points) to 56 s (bands at 320 k-points) on 16 vCPUs (AMD EPYC), summing to 3.4 min.", "BoltzTraP2, band interpolation and Boltzmann transport (14 atoms, 3 bands, 552 irreducible k-points): 10 s on 4 vCPUs (AMD EPYC).", "Together these used 56 vCPU-minutes."]}}